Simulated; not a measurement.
{"series": "Grain boundaries in Fe (bcc): symmetric tilt about [001]", "what_changes": "the tilt angle, which is 0° on (100)", "about": "These values are gathered from the members' own records, and the series may have further members that aren't given here. A pair of members is compared in the methods that have both. The methods disagree on it if two put it in opposite orders, each by more than any stated margin, and it's otherwise too close to tell if one is within that margin. Signs are counted likewise. A percentage is null where the mean size is within the margin. Agreement between methods doesn't show that they're right.", "quantities": [{"quantity": "the boundary's energy, in J/m²", "methods_and_checks": ["DFT at 0 K in the DFT code, on the lowest form that a search with potentials found, but for any that was set aside. The parted faces keep the boundary's repeat, with no larger reconstruction, and may keep part of the boundary. This sort missed its lab check, of clean boundaries in metals. The median of three of our higher-energy boundaries stood for a polycrystal. The energies were measured hot, and ours are at 0 K. Works of separation are unchecked."], "members": [{"member": "16.3°, Σ25 (710)[001] symmetric tilt boundary", "note": "r²SCAN gives bulk iron a moment of 2.65 μB, where our other three methods give 2.0 to 2.2, so it's the outlier in magnetism, though it's the main method here.", "r²SCAN": 1.051, "PBEsol": 1.414, "RPBE": 1.146}, {"member": "22.6°, Σ13 (510)[001] symmetric tilt boundary", "note": "r²SCAN gives bulk iron a moment of 2.65 μB, where our other three methods give 2.0 to 2.2, so it's the outlier in magnetism, though it's the main method here.", "r²SCAN": 1.261, "PBEsol": 1.621, "RPBE": 1.334}, {"member": "36.9°, Σ5 (310)[001] symmetric tilt boundary", "note": "r²SCAN gives bulk iron a moment of 2.65 μB, where our other three methods give 2.0 to 2.2, so it's the outlier in magnetism, though it's the main method here.", "r²SCAN": 1.43, "PBEsol": 1.874, "RPBE": 1.502}, {"member": "46.4°, Σ29 (730)[001] symmetric tilt boundary", "note": "r²SCAN gives bulk iron a moment of 2.65 μB, where our other three methods give 2.0 to 2.2, so it's the outlier in magnetism, though it's the main method here.", "r²SCAN": 1.525, "PBEsol": 2.078, "RPBE": 1.662}, {"member": "53.1°, Σ5 (210)[001] symmetric tilt boundary", "note": "r²SCAN gives bulk iron a moment of 2.65 μB, where our other three methods give 2.0 to 2.2, so it's the outlier in magnetism, though it's the main method here.", "r²SCAN": 1.425, "PBEsol": 1.922, "RPBE": 1.577}, {"member": "61.9°, Σ17 (530)[001] symmetric tilt boundary", "note": "r²SCAN gives bulk iron a moment of 2.65 μB, where our other three methods give 2.0 to 2.2, so it's the outlier in magnetism, though it's the main method here.", "r²SCAN": 1.345, "PBEsol": 1.913, "RPBE": 1.478}, {"member": "67.4°, Σ13 (320)[001] symmetric tilt boundary", "note": "r²SCAN gives bulk iron a moment of 2.65 μB, where our other three methods give 2.0 to 2.2, so it's the outlier in magnetism, though it's the main method here. The grains are distorted even in their middles (an atom's neighbours lie up to 0.15 Å from their places), so the two boundaries interact. ", "r²SCAN": 1.226, "PBEsol": 1.808, "RPBE": 1.405}], "agreement": {"margin": 0.02, "PBEsol against r²SCAN": {"on_each_member's_sign": {"agree": 7, "disagree": 0}, "on_each_pair's_order": {"agree": 17, "disagree": 2, "too_close_to_tell": 2}, "mean_difference": 0.481, "mean_absolute_difference_as_percent_of_the_mean_size": 36.3, "mean_absolute_difference_in_changes_between_members_as_percent_of_their_mean_size": 59.4}, "RPBE against r²SCAN": {"on_each_member's_sign": {"agree": 7, "disagree": 0}, "on_each_pair's_order": {"agree": 19, "disagree": 1, "too_close_to_tell": 1}, "mean_difference": 0.12, "mean_absolute_difference_as_percent_of_the_mean_size": 9.1, "mean_absolute_difference_in_changes_between_members_as_percent_of_their_mean_size": 26.1}}}, {"quantity": "the work of separation, in J/m²", "methods_and_checks": ["DFT at 0 K in the DFT code, on the lowest form that a search with potentials found, but for any that was set aside. The parted faces keep the boundary's repeat, with no larger reconstruction, and may keep part of the boundary. This sort missed its lab check, of clean boundaries in metals. The median of three of our higher-energy boundaries stood for a polycrystal. The energies were measured hot, and ours are at 0 K. Works of separation are unchecked."], "members": [{"member": "16.3°, Σ25 (710)[001] symmetric tilt boundary", "note": "r²SCAN gives bulk iron a moment of 2.65 μB, where our other three methods give 2.0 to 2.2, so it's the outlier in magnetism, though it's the main method here.", "r²SCAN": 3.8, "PBEsol": 4.91, "RPBE": 3.36}, {"member": "22.6°, Σ13 (510)[001] symmetric tilt boundary", "note": "r²SCAN gives bulk iron a moment of 2.65 μB, where our other three methods give 2.0 to 2.2, so it's the outlier in magnetism, though it's the main method here.", "r²SCAN": 3.61, "PBEsol": 4.67, "RPBE": 3.16}, {"member": "36.9°, Σ5 (310)[001] symmetric tilt boundary", "note": "r²SCAN gives bulk iron a moment of 2.65 μB, where our other three methods give 2.0 to 2.2, so it's the outlier in magnetism, though it's the main method here.", "r²SCAN": 3.5, "PBEsol": 4.36, "RPBE": 2.99}, {"member": "46.4°, Σ29 (730)[001] symmetric tilt boundary", "note": "r²SCAN gives bulk iron a moment of 2.65 μB, where our other three methods give 2.0 to 2.2, so it's the outlier in magnetism, though it's the main method here.", "r²SCAN": 3.49, "PBEsol": 4.18, "RPBE": 2.9}, {"member": "53.1°, Σ5 (210)[001] symmetric tilt boundary", "note": "r²SCAN gives bulk iron a moment of 2.65 μB, where our other three methods give 2.0 to 2.2, so it's the outlier in magnetism, though it's the main method here.", "r²SCAN": 3.63, "PBEsol": 4.37, "RPBE": 2.97}, {"member": "61.9°, Σ17 (530)[001] symmetric tilt boundary", "note": "r²SCAN gives bulk iron a moment of 2.65 μB, where our other three methods give 2.0 to 2.2, so it's the outlier in magnetism, though it's the main method here.", "r²SCAN": 3.77, "PBEsol": 4.34, "RPBE": 3.1}, {"member": "67.4°, Σ13 (320)[001] symmetric tilt boundary", "note": "r²SCAN gives bulk iron a moment of 2.65 μB, where our other three methods give 2.0 to 2.2, so it's the outlier in magnetism, though it's the main method here. The grains are distorted even in their middles (an atom's neighbours lie up to 0.15 Å from their places), so the two boundaries interact. ", "r²SCAN": 3.92, "PBEsol": 4.42, "RPBE": 3.18}], "agreement": {"margin": 0.04, "PBEsol against r²SCAN": {"on_each_member's_sign": {"agree": 7, "disagree": 0}, "on_each_pair's_order": {"agree": 12, "disagree": 3, "too_close_to_tell": 6}, "mean_difference": 0.79, "mean_absolute_difference_as_percent_of_the_mean_size": 21.5, "mean_absolute_difference_in_changes_between_members_as_percent_of_their_mean_size": 145.4}, "RPBE against r²SCAN": {"on_each_member's_sign": {"agree": 7, "disagree": 0}, "on_each_pair's_order": {"agree": 14, "disagree": 2, "too_close_to_tell": 5}, "mean_difference": -0.58, "mean_absolute_difference_as_percent_of_the_mean_size": 15.8, "mean_absolute_difference_in_changes_between_members_as_percent_of_their_mean_size": 72.7}}}, {"quantity": "the excess volume, in Å³/Å²", "methods_and_checks": ["DFT at 0 K in the DFT code, on the lowest form that a search with potentials found, but for any that was set aside. The parted faces keep the boundary's repeat, with no larger reconstruction, and may keep part of the boundary. This sort missed its lab check, of clean boundaries in metals. The median of three of our higher-energy boundaries stood for a polycrystal. The energies were measured hot, and ours are at 0 K. Works of separation are unchecked."], "members": [{"member": "16.3°, Σ25 (710)[001] symmetric tilt boundary", "note": "r²SCAN gives bulk iron a moment of 2.65 μB, where our other three methods give 2.0 to 2.2, so it's the outlier in magnetism, though it's the main method here.", "r²SCAN": 0.23}, {"member": "22.6°, Σ13 (510)[001] symmetric tilt boundary", "note": "r²SCAN gives bulk iron a moment of 2.65 μB, where our other three methods give 2.0 to 2.2, so it's the outlier in magnetism, though it's the main method here.", "r²SCAN": 0.29}, {"member": "36.9°, Σ5 (310)[001] symmetric tilt boundary", "note": "r²SCAN gives bulk iron a moment of 2.65 μB, where our other three methods give 2.0 to 2.2, so it's the outlier in magnetism, though it's the main method here.", "r²SCAN": 0.35}, {"member": "46.4°, Σ29 (730)[001] symmetric tilt boundary", "note": "r²SCAN gives bulk iron a moment of 2.65 μB, where our other three methods give 2.0 to 2.2, so it's the outlier in magnetism, though it's the main method here.", "r²SCAN": 0.37}, {"member": "53.1°, Σ5 (210)[001] symmetric tilt boundary", "note": "r²SCAN gives bulk iron a moment of 2.65 μB, where our other three methods give 2.0 to 2.2, so it's the outlier in magnetism, though it's the main method here.", "r²SCAN": 0.33}, {"member": "61.9°, Σ17 (530)[001] symmetric tilt boundary", "note": "r²SCAN gives bulk iron a moment of 2.65 μB, where our other three methods give 2.0 to 2.2, so it's the outlier in magnetism, though it's the main method here.", "r²SCAN": 0.33}, {"member": "67.4°, Σ13 (320)[001] symmetric tilt boundary", "note": "r²SCAN gives bulk iron a moment of 2.65 μB, where our other three methods give 2.0 to 2.2, so it's the outlier in magnetism, though it's the main method here. The grains are distorted even in their middles (an atom's neighbours lie up to 0.15 Å from their places), so the two boundaries interact. ", "r²SCAN": 0.3}]}]}